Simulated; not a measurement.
{"formula": "Cs2HgSn3Se8", "space_group": "P2_12_12_1", "property": "the gap and the moments in a hybrid functional", "method": {"name": "a hybrid functional, starting from the crystal as relaxed in r²SCAN+rVV10", "program": "dft", "settings": {"hybrid": "r2SCAN0"}, "run_in": "r²SCAN0", "as_run": ["The DFT code calculated the crystal as relaxed in r²SCAN+rVV10, with no atom moved, in r²SCAN0, which has 25% exact exchange at every range, with the rest of exchange and correlation from r²SCAN."], "in_general": "Bands and any moments are made self-consistent in the hybrid from the ground state's magnetic order, with atoms held and without spin–orbit coupling. The less a crystal screens, the more exact exchange it needs. In our tests against 125 nonmagnetic solids' measured gaps, HSE06 was mostly nearer where PBE0 gave under 5 eV, which averaged 0.5 too wide. PBE0 was nearer above. Beyond 6.5 eV both fell short. The DFT code gives the levels and the moments, and our own scripts find the band edges among them."}, "notes": ["The DFT code calculated the crystal as relaxed in r²SCAN+rVV10, with no atom moved, in r²SCAN0, which has 25% exact exchange at every range, with the rest of exchange and correlation from r²SCAN."], "values": {"band_gap_by_r²SCAN0_in_eV": 2.73}, "structure": {"cell": {"a": 7.962, "b": 12.639, "c": 18.569}, "sites": [["Cs", "4a", 0.2394, 0.1851, 0.1577], ["Cs", "4a", 0.2493, 0.119, 0.5487], ["Hg", "4a", 0.016, 0.9972, 0.3464], ["Sn", "4a", 0.0091, 0.4787, 0.6537], ["Sn", "4a", 0.2329, 0.4245, 0.9843], ["Sn", "4a", 0.2396, 0.4425, 0.3237], ["Se", "4a", 0.0068, 0.117, 0.9494], ["Se", "4a", 0.0144, 0.1077, 0.7379], ["Se", "4a", 0.0263, 0.8744, 0.2286], ["Se", "4a", 0.0357, 0.8666, 0.4594], ["Se", "4a", 0.2359, 0.6347, 0.1593], ["Se", "4a", 0.2347, 0.6236, 0.955], ["Se", "4a", 0.2393, 0.8584, 0.8509], ["Se", "4a", 0.2428, 0.6419, 0.354]], "relaxed_in": "r²SCAN+rVV10", "starting_structure": "a measured one from the Crystallography Open Database"}, "notes_on_the_results": {"notes": ["Band gap (r²SCAN0): 2.73 eV, direct, at Γ. r²SCAN+rVV10's own gap is 1.40 eV, and direct."]}, "run_times": {"this_calculation": ["r²SCAN0 single point with band energies (56 atoms, 4 k-points, bands at 1 k-point): 3.9 min on 32 vCPUs (Intel Xeon)."]}}